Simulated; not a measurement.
{"formula": "Na2O2·8H2O", "space_group": "C2/c", "property": "spin–orbit splittings at the band edges", "method": {"name": "r²SCAN with spin–orbit coupling", "program": "dft", "known_error": "In our tests on 11 semiconductors with no atom heavier than tellurium, r²SCAN's split-off energies were typically 5% under the measured ones (in Carrier and Wei, arXiv:cond-mat/0403409), while its gaps are usually too narrow, and its spin splittings have had only one test against measurement (Sakano et al., arXiv:1205.3005)."}, "notes": ["The bands, and so the gap, were made self-consistent with spin–orbit coupling, with no atom moved.", "The crystal has an inversion, which with time reversal keeps every level twofold, so no band's spins are split.", "Coordinates of k are in the reciprocal axes of the conventional cell.", "The remaining notes are on the crystal's structure and ground state.", "The gap in r²SCAN+rVV10 is typically 20 to 30% too narrow, by our tests."], "structure": {"cell": {"a": 14.143, "b": 6.391, "c": 11.007, "beta": 118.23}, "sites": [["Na", "8f", 0.2014, 0.0057, 0.432], ["O", "8f", 0.0192, 0.4772, 0.6983], ["O", "8f", 0.0419, 0.1623, 0.4164], ["O", "8f", 0.1118, 0.1264, 0.7043], ["O", "8f", 0.1449, 0.3035, 0.014], ["O", "8f", 0.2128, 0.3404, 0.3438], ["H", "8f", 0.0215, 0.3075, 0.3753], ["H", "8f", 0.0688, 0.174, 0.5157], ["H", "8f", 0.0542, 0.0202, 0.6655], ["H", "8f", 0.0766, 0.2616, 0.7087], ["H", "8f", 0.081, 0.3689, 0.9347], ["H", "8f", 0.1195, 0.2583, 0.0771], ["H", "8f", 0.1441, 0.4136, 0.2855], ["H", "8f", 0.2375, 0.1307, 0.6923]], "relaxed_in": "r²SCAN+rVV10", "starting_structure": "a measured one from the Crystallography Open Database"}, "values": {"r²SCAN_gap_without_the_coupling_eV": 4.4, "r²SCAN_gap_with_the_coupling_eV": 4.4, "valence_top_at": "near k = (0.58, 0, −0.58)", "conduction_bottom_at": "Γ", "valence_spin_splitting_meV": 0, "valence_spin_splitting_coefficient_α_eV_Å": 0, "conduction_spin_splitting_meV": 0, "conduction_spin_splitting_coefficient_α_eV_Å": 0}, "ground_state": {"method": "r²SCAN+rVV10", "program": "dft", "energy_above_hull_meV_per_atom": 16, "magnetic_order": "none"}, "notes_on_the_results": {"notes": ["Without the coupling, neither edge is a threefold level that lies clear of the other bands, so no split-off energy is given.", "The remaining notes are on the crystal's structure and ground state.", "Its volume ends 7% smaller than in the measured structure from which it began. The calculation leaves out thermal and zero-point expansion."]}, "run_times": {"this_property": ["r²SCAN single point, 2 runs (56 atoms): 6 s (24 k-points) and 15 s (100 k-points) on 16 vCPUs (AMD EPYC).", "r²SCAN single point with band energies, 2 runs (56 atoms, 24 k-points): 10 s (bands at 38 k-points) and 15 s (bands at 79 k-points) on 16 vCPUs (AMD EPYC).", "r²SCAN+SOC single point with band energies (56 atoms, 24 k-points, with a search for the band edges over many further k-points): 20 s on 16 vCPUs (AMD EPYC).", "Together these used 18 vCPU-minutes."]}}